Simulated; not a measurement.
{"formula": "Sr2MnGaSe5", "space_group": "Cmc2_1", "property": "electric field gradients and quadrupole couplings", "method": {"name": "r²SCAN+rVV10", "program": "dft", "known_error": "In our tests on 74 crystals, none a known magnet or with a U, 83 quadrupole couplings lay typically 10% from the measured ones, but small ones can be far off, and in four salts with nearly degenerate d orbitals Fe's Mössbauer splittings were mostly 1.6 to 3 times too large."}, "notes": ["The gradients are for atoms at rest. Vzz is the tensor's principal value of largest size. A coupling is the size of eQVzz/h, for the isotope's tabulated quadrupole moment Q (Stone, IAEA, INDC(NDS)-0833, 2021). A site's number counts its element's sites in the structure's order.", "The gradients are those of the magnetic state, whose order, uneven filling of the orbitals or slight distortion can give a site a gradient or an asymmetry that the structure's symmetry forbids. Where it makes a site's atoms differ, the largest is given. An NQR line leaves out the hyperfine field of that order, which would split it.", "The remaining notes are on the crystal's structure and ground state.", "Without a U, r²SCAN+rVV10 can turn an insulating sulfide or selenide with moments into a metal, as r²SCAN did GaV₄S₈ in our tests, though most such metals had no gap in HSE06 either.", "r²SCAN+rVV10 can give a metal moments that are too large, or that the real one lacks, and can choose the wrong order."], "caution": "Some of these results are doubtful; see the notes after them.", "structure": {"cell": {"a": 3.994, "b": 17.809, "c": 12.631}, "sites": [["Sr", "4a", 0, 0.1184, 0], ["Sr", "4a", 0, 0.1327, 0.3672], ["Mn", "4a", 0, 0.2096, 0.6576], ["Ga", "4a", 0, 0.4372, 0.2512], ["Se", "4a", 0, 0.0555, 0.6393], ["Se", "4a", 0, 0.2887, 0.0251], ["Se", "4a", 0, 0.3068, 0.3066], ["Se", "4a", 0, 0.3504, 0.6794], ["Se", "4a", 0, 0.497, 0.9113]], "relaxed_in": "r²SCAN+rVV10", "starting_structure": "a calculated one from the Alexandria database"}, "values": {"sites": {"Sr1": {"Vzz_1e21_V_per_m2": -4.49, "asymmetry": 0.66, "isotope": "87Sr", "quadrupole_coupling_size_MHz": 33.1, "highest_NQR_line_MHz": 5.31}, "Sr2": {"Vzz_1e21_V_per_m2": -2.1, "asymmetry": 0.88, "isotope": "87Sr", "quadrupole_coupling_size_MHz": 15.5, "highest_NQR_line_MHz": 2.41}, "Mn": {"Vzz_1e21_V_per_m2": -1.41, "asymmetry": 0.64, "isotope": "55Mn", "quadrupole_coupling_size_MHz": 11.3, "highest_NQR_line_MHz": 3.16}, "Ga": {"Vzz_1e21_V_per_m2": -4.36, "asymmetry": 0.39, "Vzz_axis": "towards a neighbouring Se", "isotope": "69Ga", "quadrupole_coupling_size_MHz": 18.0, "highest_NQR_line_MHz": 9.25}, "Se1": {"Vzz_1e21_V_per_m2": 15.1, "asymmetry": 0.15}, "Se2": {"Vzz_1e21_V_per_m2": -17.1, "asymmetry": 0.98}, "Se3": {"Vzz_1e21_V_per_m2": -7.13, "asymmetry": 0.68}, "Se4": {"Vzz_1e21_V_per_m2": 20.6, "asymmetry": 0.33}, "Se5": {"Vzz_1e21_V_per_m2": 23.9, "asymmetry": 0.15}}}, "ground_state": {"method": "r²SCAN+rVV10", "program": "dft", "energy_above_hull_meV_per_atom": 61, "magnetic_order": "ferromagnetic"}, "notes_on_the_results": {"notes": ["By Löwdin's projections, Ga's p orbital along the axis of Vzz holds 0.62 electrons, and the two across it 0.59 each on average. These counts move charge from anions to cations, so they compare only between sites with like neighbours, and to about 0.03 electron. In our tests an imbalance of under 0.2 electron followed the gradient poorly.", "At Sr1, Sr2, Mn, Se1, Se2, Se3, Se4 and Se5, a coarser mesh of k-points may change the gradient by up to a quarter, or by 0.04 × 10²¹ V/m² where it is small.", "Where the asymmetry is near 1, Vzz's sign and axis say little."]}, "run_times": {"this_property": ["r²SCAN+rVV10 single point with electric field gradients, 2 runs (18 atoms, spin-polarised): 2.6 min (240 k-points) and 4.1 min (432 k-points) on 16 vCPUs (AMD EPYC).", "r²SCAN+rVV10 single point (18 atoms, 300 k-points, spin-polarised): 4.7 min on 16 vCPUs (AMD EPYC).", "Together these used 3.1 vCPU-hours."]}}